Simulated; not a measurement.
{"formula": "FrSrAsO4", "space_group": "P2_1/m", "property": "spin–orbit splittings at the band edges", "method": {"name": "r²SCAN with spin–orbit coupling", "program": "dft", "known_error": "In our tests on 11 semiconductors with no atom heavier than tellurium, r²SCAN's split-off energies were typically 5% under the measured ones (in Carrier and Wei, arXiv:cond-mat/0403409), while its gaps are usually too narrow, and its spin splittings have had only one test against measurement (Sakano et al., arXiv:1205.3005)."}, "notes": ["The bands, and so the gap, were made self-consistent with spin–orbit coupling, with no atom moved.", "The crystal has an inversion, which with time reversal keeps every level twofold, so no band's spins are split.", "Coordinates of k are in the reciprocal axes of the conventional cell.", "The remaining notes are on the crystal's structure and ground state.", "Nearly all the compounds of Fr from which the hull is built are copies of like elements' compounds, so a missing competing phase is likelier than usual.", "The gap in r²SCAN is typically 20 to 30% too narrow, by our tests."], "structure": {"cell": {"a": 6.103, "b": 6.054, "c": 8.145, "beta": 107.27}, "sites": [["Fr", "2e", 0.2043, 0.25, 0.4319], ["Sr", "2e", 0.277, 0.25, 0.9539], ["As", "2e", 0.7342, 0.25, 0.8421], ["O", "2e", 0.8977, 0.25, 0.7069], ["O", "2e", 0.912, 0.25, 0.0465], ["O", "4f", 0.4446, 0.5283, 0.1848]], "relaxed_in": "r²SCAN", "starting_structure": "a guess, made by putting other elements into another crystal's structure, with its cell estimated from like compounds, by learned potentials and a fit to DFT's volumes"}, "values": {"r²SCAN_gap_without_the_coupling_eV": 4.45, "r²SCAN_gap_with_the_coupling_eV": 4.45, "valence_top_at": "zone-boundary point k = (0, 0, 0.5)", "conduction_bottom_at": "Γ", "valence_spin_splitting_meV": 0, "valence_spin_splitting_coefficient_α_eV_Å": 0, "conduction_spin_splitting_meV": 0, "conduction_spin_splitting_coefficient_α_eV_Å": 0}, "ground_state": {"method": "r²SCAN", "program": "dft", "energy_above_hull_meV_per_atom": 16, "magnetic_order": "none"}, "notes_on_the_results": {"notes": ["Without the coupling, neither edge is a threefold level that lies clear of the other bands, so no split-off energy is given."]}, "run_times": {"this_property": ["r²SCAN+SOC single point with band energies (14 atoms, 36 k-points, with a search for the band edges over many further k-points): 7.4 min on 16 vCPUs (Intel Xeon)."]}}